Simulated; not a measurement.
{"formula": "BaAg7Zn5", "space_group": "Imm2", "property": "electric field gradients and quadrupole couplings", "method": {"name": "r²SCAN", "program": "dft", "known_error": "In our tests on 74 crystals, 83 quadrupole couplings of various elements lay typically 10% from the measured ones, and within 25% four times in five, though small ones can be far off."}, "notes": ["The gradients are for atoms at rest. Vzz is the tensor's principal value of largest size. A coupling is the size of eQVzz/h, for the isotope's tabulated quadrupole moment Q (Stone, IAEA, INDC(NDS)-0833, 2021). A site's number counts its element's sites in the structure's order."], "caution": "Some of these results are doubtful; see the notes after them.", "structure": {"cell": {"a": 5.222, "b": 9.489, "c": 9.537}, "sites": [["Ba", "2a", 0, 0, 0], ["Ag", "2a", 0, 0, 0.3489], ["Ag", "2a", 0, 0, 0.6468], ["Ag", "2b", 0, 0.5, 0.2733], ["Ag", "4d", 0, 0.2728, 0.505], ["Ag", "4d", 0, 0.353, 0.0035], ["Zn", "2b", 0, 0.5, 0.7428], ["Zn", "8e", 0.2498, 0.2535, 0.7542]], "relaxed_in": "r²SCAN", "starting_structure": "a calculated one from the Alexandria database"}, "values": {"sites": {"Ba": {"Vzz_1e21_V_per_m2": 3.42, "asymmetry": 0.15, "isotope": "137Ba", "quadrupole_coupling_size_MHz": 19.5, "highest_NQR_line_MHz": 9.8}, "Ag1": {"Vzz_1e21_V_per_m2": 3.72, "asymmetry": 0.64}, "Ag2": {"Vzz_1e21_V_per_m2": 4.73, "asymmetry": 0.4}, "Ag3": {"Vzz_1e21_V_per_m2": -4.68, "asymmetry": 0.16}, "Ag4": {"Vzz_1e21_V_per_m2": -4.98, "asymmetry": 0.27}, "Ag5": {"Vzz_1e21_V_per_m2": 3.94, "asymmetry": 0.56}, "Zn1": {"Vzz_1e21_V_per_m2": 2.03, "asymmetry": 0.69, "Vzz_axis": "along c", "isotope": "67Zn", "quadrupole_coupling_size_MHz": 5.99, "highest_NQR_line_MHz": 1.67}, "Zn2": {"Vzz_1e21_V_per_m2": -1.41, "asymmetry": 0.42, "Vzz_axis": "at 17° to its shortest bond (to Zn)", "isotope": "67Zn", "quadrupole_coupling_size_MHz": 4.16, "highest_NQR_line_MHz": 1.21}}}, "ground_state": {"method": "r²SCAN", "program": "dft", "energy_above_hull_meV_per_atom": 39, "magnetic_order": "none"}, "notes_on_the_results": {"notes": ["At Zn2, a coarser mesh of k-points changes the gradient by 8%.", "At Ba, Ag1, Ag2, Ag3, Ag4 and Ag5, a coarser mesh of k-points may change the gradient by up to a quarter, or by 0.04 × 10²¹ V/m² where it is small."]}, "run_times": {"this_property": ["r²SCAN single point with electric field gradients, 2 runs (13 atoms): 22 s (360 k-points) and 37 s (768 k-points) on 16 vCPUs (AMD EPYC)."]}}